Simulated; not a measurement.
{"formula": "MoF5", "space_group": "C2/m", "property": "magnetic ground state among collinear orders", "method": {"name": "r²SCAN+U+rVV10 (U = 2.7 eV on Mo)", "program": "dft", "known_error": "On oxides and halides with a U in our tests, it told rightly whether a magnet has a net moment or is an antiferromagnet in 158 of 184, missed measured ordered moments by 0.3 μB on average, and gave an order to 10 of 11 that really have none. Its competing phases and elements may have used any of our builds. Put on one zero, their energies agreed within 0.13 meV per atom in nine of ten, but about one magnetic run in fifty ended in another state."}, "notes": ["The moments are spins alone, and a site's is that within a sphere whose radius is about 0.4 of its atom's shortest bond. That holds only a third to three quarters of a 4d or 5d ion's spin.", "A label such as Mo1 counts that element's sites, in the structure's order.", "A U can give moments to a compound with one d electron that really has none, as it does the metal SrVO₃, and VO₂, whose ions really pair."], "caution": "Some of these results are doubtful; see the notes after them.", "values": {"magnetic_order": "ferrimagnetic", "kind_of_order_is_decided_in_this_method": true, "net_moment_μB_per_formula_unit": 0.0, "site_moments_μB": {"Mo1": 0.49, "Mo2": -0.49, "F4": 0.05, "F6": -0.05}, "list_of_orders": [{"order": "spins opposed in all of the Mo1–Mo2 pairs at 4.13 Å, all at 4.77 Å and all of the Mo1–Mo1 pairs at 4.92 Å", "energy_meV_per_magnetic_atom": -16.1}, {"order": "spins opposed in all of the Mo1–Mo2 pairs at 4.13 Å, half at 4.77 Å and none of the Mo1–Mo1 pairs at 4.92 Å", "energy_meV_per_magnetic_atom": -16.1}, {"order": "spins opposed in all of the Mo1–Mo2 pairs at 4.13 Å, none at 4.77 Å and all of the Mo1–Mo1 pairs at 4.92 Å", "energy_meV_per_magnetic_atom": -16.1}, {"order": "the ground state's order (spins opposed in all of the Mo1–Mo2 pairs at 4.13 Å, all at 4.77 Å and none of the Mo1–Mo1 pairs at 4.92 Å)", "energy_meV_per_magnetic_atom": -15.9}, {"order": "parallel spins", "energy_meV_per_magnetic_atom": 0}]}, "structure": {"cell": {"a": 9.359, "b": 14.082, "c": 4.917, "beta": 98.99}, "sites": [["Mo", "4g", 0, 0.207, 0], ["Mo", "4i", 0.2605, 0, 0.7447], ["F", "4i", 0.1286, 0, 0.4309], ["F", "4i", 0.3427, 0, 0.1045], ["F", "8j", 0.1118, 0.1879, 0.332], ["F", "8j", 0.118, 0.2967, 0.8776], ["F", "8j", 0.1275, 0.1025, 0.8697], ["F", "8j", 0.1249, 0.4058, 0.3631]], "relaxed_in": "r²SCAN+U+rVV10 (U = 2.7 eV on Mo)", "starting_structure": "a calculated one from the Materials Project"}, "ground_state": {"method": "r²SCAN+U+rVV10", "program": "dft", "energy_above_hull_meV_per_atom": 0}, "notes_on_the_results": {"notes": ["By their coarse meshes of k-points, the list's energies can be several meV off.", "Some of its opposed spins lie within one molecule or ion, so they may only be paired there, with no long-range order.", "Its opposed Mo moments are equal, as in an antiferromagnet, and it counts as ferrimagnetic only because no symmetry relates their sites. Spins are opposed in all of the Mo1–Mo2 pairs at 4.12 Å and in all at 4.77 Å. The pairs that F bridges at over 140° are Mo–F–Mo at 4.12 Å (178°), all opposed.", "No state is clearly lower than this one, of those found from 23 collinear starts. The list's distances and energies, per Mo, are from rougher runs with fewer k-points, on the structure relaxed from parallel spins. With the two compared states relaxed and with the full k-points, this state lies 16.3 meV per Mo below parallel spins. The order that is lowest in the list has no final run to set against this one, so the pattern of the opposed spins is in doubt. The list leaves out further states, from −15.9 up.", "The electrons with a U may settle in several states, and this is the lowest that a search found in this cell.", "The gap in r²SCAN+U+rVV10 may be too narrow, but a U on Mo or W can also open a gap in a crystal that is really a metal."]}}